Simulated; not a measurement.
{"material": "amorphous W₆₄Nb₃₆", "nominal_atomic_percent": {"Nb": 36.0, "W": 64.0}, "how_its_cells_were_made": "The learned potential PET-MAD-S 1.6 cooled 6 melts of about 100 atoms (starting temperature 2900 to 3300 K) at 24 to 230 K/ps, with its pressure corrected to DFT's, to 45% of their starting temperature, and then to 300 K in a few ps. VASP, in r²SCAN at one k-point, without spin, then relaxed each glass's atoms and volume at 0 K. So fast a quench leaves more disorder than a real glass has, and the composition may really crystallise or unmix.", "cell": "Number 6 of 6. One cell's values scatter about the glass's.", "atoms_in_the_cell": {"Nb": 36, "W": 64}, "structure": {"method": "A learned potential's quench, relaxed in r²SCAN by VASP.", "cubic_cell_side_angstrom": 11.999, "positions_angstrom": {"Nb": [[11.0, 2.05, 2.34], [2.06, 9.26, 7.94], [1.81, 2.26, 1.54], [7.1, 8.12, 8.28], [4.24, 4.33, 6.87], [10.82, 6.78, 2.23], [1.01, 7.01, 3.93], [2.29, 9.68, 4.62], [10.71, 4.59, 3.92], [1.68, 4.62, 5.42], [7.26, 10.71, 10.49], [8.55, 8.59, 3.02], [8.73, 6.89, 0.44], [11.14, 4.06, 0.57], [9.29, 1.26, 0.22], [6.47, 5.45, 8.74], [5.95, 1.09, 3.44], [6.87, 2.2, 0.28], [6.53, 3.67, 4.96], [1.4, 6.58, 0.76], [5.89, 3.85, 2.23], [3.67, 3.08, 3.92], [4.21, 10.53, 2.75], [9.85, 0.71, 7.26], [6.4, 5.1, 11.48], [5.07, 0.53, 10.8], [1.63, 3.55, 8.44], [11.17, 5.65, 6.78], [8.37, 2.31, 2.99], [5.05, 9.44, 6.47], [4.48, 9.99, 11.98], [4.4, 7.05, 11.33], [10.98, 2.28, 9.71], [8.04, 1.28, 9.58], [3.33, 7.26, 5.67], [3.62, 7.75, 2.28]], "W": [[5.05, 1.42, 5.98], [9.73, 8.1, 7.35], [11.14, 6.4, 11.21], [7.65, 8.31, 5.64], [6.86, 8.04, 10.91], [1.75, 6.27, 7.6], [9.18, 3.68, 8.2], [6.73, 10.57, 4.44], [4.24, 3.03, 11.87], [1.44, 9.18, 1.79], [8.19, 10.55, 7.76], [6.29, 6.56, 1.72], [3.62, 5.11, 1.33], [2.26, 8.74, 10.94], [4.86, 9.6, 9.24], [4.12, 0.88, 1.41], [11.44, 9.64, 3.6], [11.85, 7.83, 9.09], [8.64, 4.41, 1.49], [10.59, 0.51, 4.41], [9.26, 3.13, 5.57], [3.27, 11.43, 6.96], [7.81, 0.75, 5.37], [4.55, 5.59, 3.89], [7.01, 2.6, 7.29], [2.32, 2.0, 6.31], [2.19, 1.68, 10.57], [11.59, 2.67, 6.66], [1.54, 4.08, 11.5], [5.64, 8.09, 3.96], [3.0, 11.35, 9.64], [0.8, 2.2, 4.24], [11.14, 10.3, 7.91], [12.0, 0.95, 11.79], [9.16, 6.28, 9.28], [4.16, 7.15, 8.42], [3.18, 0.42, 4.37], [8.83, 3.99, 10.83], [8.42, 5.74, 6.52], [11.35, 8.73, 0.2], [0.89, 0.57, 8.38], [3.87, 1.83, 8.43], [0.34, 10.39, 10.42], [6.51, 9.1, 1.39], [0.58, 11.61, 5.87], [9.68, 10.27, 5.44], [1.18, 11.76, 2.86], [9.5, 8.92, 10.03], [2.22, 11.44, 0.27], [0.18, 8.57, 6.11], [1.21, 4.58, 2.67], [5.89, 11.96, 8.1], [5.9, 6.38, 6.17], [11.21, 11.12, 1.38], [11.48, 4.81, 9.28], [5.95, 2.98, 9.66], [10.18, 7.37, 4.79], [3.84, 4.57, 9.79], [10.12, 11.65, 10.04], [6.6, 11.68, 1.21], [7.84, 5.9, 3.77], [1.8, 6.29, 10.08], [8.97, 10.1, 0.47], [8.7, 11.47, 2.84]]}}, "density": {"method": "The volume that VASP's r²SCAN gave after the learned potential's quench.", "known_error": "Against 31 measured amorphous metals it was 3% high on average, and its root-mean-square error in a change was 9%.", "g_per_cm3": 14.5}, "resistivity": {"method": "Calculated by the Kubo–Greenwood formula, in r²SCAN without spin, by our plane-wave PAW DFT code, at 500 eV on a shifted 3×3×3 mesh. The formula's delta function is broadened to a half-width of 0.1 eV at 1/e of its height. The conductivity is averaged over the axes. The structure is VASP's relaxed one, with no thermal motion, so the temperature enters only by the Fermi function. Spin–orbit coupling, localisation beyond the cell, and a real sample's impurities, voids and surfaces are left out.", "known_error": "It narrowly missed our bar on 93 measured amorphous metals with under 40% of Mn, Fe and Co. It was about 10% low on average, and the root-mean-square error of the logarithm was 26% (32% among films), against 53% for one constant. By a split made afterwards, the 71 that are based on transition metals give 21% against 28%, with 83% of clearly different pairs in the right order, where our bar is 85%. All ten that measure over 300 µΩ cm came out at 0.4 to 0.7 of that. Only one of the 93 held nitrogen, and none was a boride or phosphide of an early transition metal.", "at_300_k_microohm_cm": 117.0, "at_other_broadenings_microohm_cm": {"0.05 eV": 116.0, "0.2 eV": 115.0, "0.4 eV": 115.0}, "notes_on_the_results": {"cautions": ["Among the checked alloys that were calculated at 100 to 200 µΩ cm, one constant did as well as this method (22%), so a small difference from another such alloy may not be real."]}}, "density_of_states": {"method": "Our sums over the same levels, in r²SCAN without spin, by our plane-wave PAW DFT code, each broadened by exp(−x²/s²) with s = 0.15 eV, and counting both spins.", "known_error": "It wasn't checked against measurements. A measured Sommerfeld coefficient is larger than the bare one, by the electrons' coupling to vibrations and spins.", "at_the_fermi_level_per_ev_and_atom": 0.79}, "run_times": ["r²SCAN ground state and Kubo–Greenwood sums in our DFT code (100 atoms): 392 s on 16 vCPUs (AMD EPYC)."]}